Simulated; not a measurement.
{"formula": "Ag2CdSiSe2S2", "space_group": "C2", "property": "second-order optical susceptibility", "method": {"name": "r²SCAN perturbation theory to third order, for the electrons at low frequency with the ions held", "program": "The DFT code, with our own scripts for the figures over directions", "known_error": "In our tests on CdTe, ZnGeP₂, GaAs and ZnO, whose gaps in r²SCAN are under 1.5 eV, the largest entries were 1.2, 1.2, 1.35 and 3.2 times those measured with infrared light (ZnO's by Zu et al., arXiv:2304.14532), and a smaller entry was far rougher."}, "notes": ["The response has local fields but no excitons, and keeps r²SCAN's own gap, which is about 1.1 eV on its k-mesh, though a mesh can miss the band edges.", "d is half of χ⁽²⁾, in Voigt's notation with x along a, y along b and z normal to both. Symmetry, and Kleinman's at low frequency, gives the entries that aren't listed, and all change sign in the inverted crystal.", "A powder's d is Kurtz and Perry's root mean square over orientations, which ignores phase matching. The largest d is a size, without its sign.", "The remaining notes are on the crystal's structure and ground state.", "r²SCAN puts Cu's and Ag's filled d levels too high, so such a compound's gap is typically 0.6 to 1.1 eV too narrow, and can close."], "values": {"powder_d_pm_per_V": 11.5, "largest_d_with_pump_and_harmonic_polarised_alike_pm_per_V": 20.4, "light_polarised_for_that_d": "at θ = 46° from z and φ = 58° from x", "d_pm_per_V": {"d23": -11.6, "d14": -9.68, "d22": -4.63, "d16": 1.09}, "refractive_indices_for_light_polarised": {"at θ = 53° from z and φ = 180° from x": 2.524, "along b": 2.531, "at θ = 37° from z and φ = 0° from x": 2.578}, "miller_ratio_pm_per_V": 0.07}, "structure": {"cell": {"a": 13.061, "b": 5.675, "c": 5.685, "beta": 115.06}, "sites": [["Ag", "4c", 0.2498, 0, 0.2875], ["Cd", "2a", 0, 0.5184, 0], ["Si", "2b", 0, 0.0255, 0.5], ["Se", "4c", 0.1207, 0.7959, 0.8344], ["S", "4c", 0.1065, 0.2337, 0.3819]], "relaxed_in": "r²SCAN", "starting_structure": "a calculated one from the Open Quantum Materials Database"}, "ground_state": {"method": "r²SCAN", "program": "dft", "energy_above_hull_meV_per_atom": 33, "magnetic_order": "none"}, "notes_on_the_results": {"notes": ["Miller's ratio is the powder's d over the cube of the mean linear susceptibility. The run bounds its own numerical error at 0.04 pm/V in an entry of d."]}, "run_times": {"this_property": ["r²SCAN DFPT Raman tensors and χ⁽²⁾ with their ground state (8 atoms, 4×4×4 k-mesh, 8×8×8 k-mesh for the density and further k-points of its own for the field's response): 7.1 min on 16 vCPUs (AMD EPYC)."]}}